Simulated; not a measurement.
{"subject": "Diffusion of C in place of Si, with one Si vacancy, along the Σ5 (310)[001] symmetric tilt boundary of NiSi2 (fluorite)", "series": ["Vacancies, alone or with a guest, diffusing along the Σ5 (310)[001] symmetric tilt boundary of NiSi2 (fluorite), in which the moving element changes", "Diffusion of C in place of Si, with one Si vacancy, along grain boundaries of NiSi2 (fluorite), in which the boundary changes"], "method": "Plane-wave PAW r²SCAN, at a cutoff of 480 eV, with no spin–orbit coupling, zero-point energy, tunnelling or entropy. The periodic cell has 168 sites and one defect, 10.1 Å from its images. Its size is fixed, as are the atoms at its second boundary, 12.3 Å away. The perfect crystal's cell has 96 sites, and meshes that are about as dense. A learned potential proposed the defect's forms and the hops between them, some of several atoms at once, within about 4.5 Å of the boundary. An optimiser of ours then relaxed on r²SCAN's forces the forms that might be lowest, and the forms and saddles of the lowest routes, aiming at 0.03 eV/Å, on 4 k-points and with a Gaussian smearing of 0.25 eV. Those runs had no spin. It passed by those of the host's hops that the potential, corrected by the case's DFT results, put about 0.3 eV or more under their route's top. Hops in which atoms pass from site to site in a ring round the cell, or that take an antisite about half its width from the rest of the defect, were left out. Each relaxed hop was traced from end to end, in steps that move no atom by more than about 1 Å, so a short one may have no points but its ends and its top. No frequencies were calculated. Each energy is a single point on 28 k-points, with a search for lower electronic states, extrapolated from a smearing of 0.15 eV. There the program solves a few k-points and interpolates to the rest, and the search's trials take a coarser mesh. The other methods are such single points on r²SCAN's deciding structures, on 28 k-points, scaled to their own volume of NiSi2: PBEsol (390 eV, lengths × 1.0007) and RPBE (390 eV, lengths × 1.0174). Lengths, charges and moments are r²SCAN's. A route is a chain of hops that carries C on without end, at least partly along the named direction, and its migration barrier is its highest point over that defect's lowest form. A guest and its vacancy or extra atom travel together, within about half the cell's width, so routes on which they part are left out. Of the host's atoms only Si was sent from site to site, so forms and routes with antisites weren't sought, though any that turned up count. They could raise or lower the barrier. Each migration barrier counts from the lowest state in its own cell, so where the boundary binds the mover it can have a higher one than the crystal and still carry more.", "known_errors": "In random cases without a gap, a second search, twice as hard and on another potential, changed the easiest direction's value by 0.03 eV on average (2% of the mean value), and by over 0.1 eV in 4 of 32, and the other direction's by 0.02 eV on average (1% of the mean value), and by over 0.1 eV in 3 of 32. In tests, mostly of metals' grain boundaries, a new search in a cell of about twice the area changed the easiest direction's value by 0.15 eV on average (8% of the mean value), and by over 0.1 eV in 7 of 12, and the other direction's by 0.13 eV on average (6% of the mean value), and by over 0.1 eV in 3 of 11. One ordered boundary or interface at 0 K isn't a real one, which is more disordered and has many routes. ", "lab_check": "Too few measurements could be compared to pass or fail our migration barriers in conducting compounds. The mean error of r²SCAN was 1.56 eV for 3 loosely measured activation energies of guests in films of TiN (205% of their size, with all of ours too high). Such measurements disagree widely, and a film may have open gaps between its grains.", "clean_boundary": {"method": "r²SCAN", "crystal": "fluorite", "sigma": 5, "disorientation_deg": 36.87, "energy_J_m2": 0.841, "excess_volume_A": 0.36, "roomiest_hole_radius_A": 2.58, "roomiest_hole_radius_in_the_bulk_A": 2.33, "repeat_in_coincidence_cells": 1, "found_by": "A search of 4,698 trials on interatomic potentials, ranked by the learned PET-MAD, varied the grains' slide, the boundary's number of atoms and its repeat, at the crystal's composition. r²SCAN relaxed the lowest candidates, and this is the lowest of those that ended soundly, or the simplest that ties with it."}, "doubts": ["At the boundary a lone Si vacancy's lowest form has antisites in r²SCAN. Those weren't sought systematically beside the guest, so the pair may be only metastable, and its values don't compare with that vacancy's.", "Some of these results are doubtful; see the notes after them."], "in_the_perfect_crystal": [{"defect": "C in place of Si, with one Si vacancy", "searched": {"PET-MAD": {"starts": 109, "forms": 60, "paths": 374}, "r²SCAN": {"forms": 17, "paths": 16, "further_tops_looked_at": 40}}, "forms": [{"form": "A", "C": {"neighbours_A": {"Si": [1.87, 1.96, 1.99, 2.1], "Ni": [2.08]}, "next_atom_beyond_those_A": 2.86, "Voronoi_volume_A3": 10.6, "from_the_nearest_Si_site_A": 1.65, "Bader_charge_e": -2.45}, "antisites": ["Ni on Si, 3.8 Å from the empty site"], "atoms_between_sites": ["C"], "element_of_the_empty_site": "Si", "emptiest_Si_site_before_it_was_emptied": {"neighbours_A": {"Ni": [2.33, 2.33, 2.33, 2.33], "Si": [2.69, 2.69, 2.69, 2.69, 2.69, 2.69]}, "next_atom_beyond_those_A": 3.81, "Voronoi_volume_A3": 14.0}, "nearest_atom_to_that_site_now_A": 0.54, "C_to_that_A": 2.58, "host_atoms_well_off_their_sites": 1, "over_the_lowest_form_eV": {"r²SCAN": 0.0}}, {"form": "B", "C": {"neighbours_A": {"Si": [1.9, 1.9], "Ni": [2.03, 2.04]}, "next_atom_beyond_those_A": 2.59, "Voronoi_volume_A3": 12.8, "from_the_nearest_Si_site_A": 1.54, "Bader_charge_e": -1.7}, "emptiest_Si_site_before_it_was_emptied": {"neighbours_A": {"Ni": [2.33, 2.33, 2.33, 2.33], "Si": [2.69, 2.69, 2.69, 2.69, 2.69, 2.69]}, "next_atom_beyond_those_A": 3.81, "Voronoi_volume_A3": 14.0}, "nearest_atom_to_that_site_now_A": 1.54, "C_to_that_A": 1.54, "over_the_lowest_form_eV": {"r²SCAN": 1.29}}, {"form": "C", "C": {"neighbours_A": {"Ni": [2.01, 2.03, 2.06], "Si": [2.34, 2.39]}, "next_atom_beyond_those_A": 3.02, "Voronoi_volume_A3": 13.6, "from_the_nearest_Si_site_A": 0.63, "Bader_charge_e": -0.77, "moment_muB": 0.3}, "emptiest_Si_site_before_it_was_emptied": {"neighbours_A": {"Ni": [2.33, 2.33, 2.33, 2.33], "Si": [2.69, 2.69, 2.69, 2.69, 2.69, 2.69]}, "next_atom_beyond_those_A": 3.81, "Voronoi_volume_A3": 14.0}, "nearest_atom_to_that_site_now_A": 2.27, "C_to_that_A": 2.41, "over_the_lowest_form_eV": {"r²SCAN": 1.34}}], "main_hops": [{"hop": 1, "between_forms": ["C", "C"], "atoms_that_move_A": [["C", 1.06]], "C_at_the_top": {"neighbours_A": {"Si": [1.95, 1.95], "Ni": [2.19, 2.2, 2.2]}, "next_atom_beyond_those_A": 2.97, "Voronoi_volume_A3": 13.1, "Bader_charge_e": -1.64}, "top": "Its higher end, as no barrier was found between the two.", "top_over_its_two_ends_eV": {"r²SCAN": [0.03, 0.03]}, "top_over_the_lowest_form_eV": {"r²SCAN": 1.38}}, {"hop": 2, "between_forms": ["B", "C"], "atoms_that_move_A": [["C", 1.03]], "C_at_the_top": {"neighbours_A": {"Si": [1.89, 2.09], "Ni": [1.95, 2.2]}, "next_atom_beyond_those_A": 2.64, "Voronoi_volume_A3": 13.4, "Bader_charge_e": -1.46}, "top_over_its_two_ends_eV": {"r²SCAN": [0.13, 0.09]}, "top_over_the_lowest_form_eV": {"r²SCAN": 1.43}}], "lowest_route_in_any_direction": {"hops_in_a_repeat": 11, "repeat_A": 3.8, "highest_hop": 2, "migration_barrier_eV": {"r²SCAN": 1.43, "PBEsol": 1.44, "RPBE": 1.33}}}], "at_the_boundary": [{"defect": "C in place of Si, with one Si vacancy", "searched": {"PET-MAD": {"starts": 672, "forms": 646, "paths": 569}, "r²SCAN": {"forms": 67, "paths": 37, "further_tops_looked_at": 65}}, "forms": [{"form": "A", "C": {"height_A": 0.37, "neighbours_A": {"Si": [1.92, 1.92, 1.92], "Ni": [2.16]}, "next_atom_beyond_those_A": 3.26, "Voronoi_volume_A3": 13.2, "from_the_nearest_Si_site_A": 0.31, "Bader_charge_e": -2.3}, "emptiest_Si_site_before_it_was_emptied": {"height_A": 1.82, "neighbours_A": {"Ni": [2.25, 2.34, 2.35], "Si": [2.48, 2.61, 2.64, 2.67, 2.74, 2.78]}, "next_atom_beyond_those_A": 3.3, "Voronoi_volume_A3": 14.9}, "nearest_atom_to_that_site_now_A": 2.31, "C_to_that_A": 2.38, "host_atoms_well_off_their_sites": 1, "over_the_lowest_form_eV": {"r²SCAN": 0.0}}, {"form": "B", "C": {"height_A": 0.66, "neighbours_A": {"Si": [1.79, 1.83, 1.88]}, "next_atom_beyond_those_A": 2.21, "Voronoi_volume_A3": 11.7, "from_the_nearest_Si_site_A": 1.41, "Bader_charge_e": -2.46}, "emptiest_Si_site_before_it_was_emptied": {"height_A": 0.97, "neighbours_A": {"Ni": [2.32, 2.33, 2.34], "Si": [2.41, 2.52, 2.63, 2.64, 2.76, 2.89]}, "next_atom_beyond_those_A": 3.64, "Voronoi_volume_A3": 14.8}, "nearest_atom_to_that_site_now_A": 2.21, "C_to_that_A": 2.26, "host_atoms_well_off_their_sites": 2, "over_the_lowest_form_eV": {"r²SCAN": 1.02}}, {"form": "C", "C": {"height_A": 0.25, "neighbours_A": {"Si": [1.89, 1.92], "Ni": [1.92, 2.13]}, "next_atom_beyond_those_A": 2.86, "Voronoi_volume_A3": 12.7, "from_the_nearest_Si_site_A": 0.88, "Bader_charge_e": -1.77}, "emptiest_Si_site_before_it_was_emptied": {"height_A": 0.97, "neighbours_A": {"Ni": [2.32, 2.33, 2.34], "Si": [2.41, 2.52, 2.63, 2.64, 2.76, 2.89]}, "next_atom_beyond_those_A": 3.64, "Voronoi_volume_A3": 14.8}, "nearest_atom_to_that_site_now_A": 1.7, "C_to_that_A": 3.17, "host_atoms_well_off_their_sites": 2, "over_the_lowest_form_eV": {"r²SCAN": 1.35}}, {"form": "D", "C": {"height_A": 0.62, "neighbours_A": {"Si": [1.88, 1.9, 1.98], "Ni": [2.12, 2.27]}, "next_atom_beyond_those_A": 3.25, "Voronoi_volume_A3": 12.7, "from_the_nearest_Si_site_A": 1.59, "Bader_charge_e": -2.29}, "emptiest_Si_site_before_it_was_emptied": {"height_A": 0.97, "neighbours_A": {"Ni": [2.32, 2.33, 2.34], "Si": [2.41, 2.52, 2.63, 2.64, 2.76, 2.89]}, "next_atom_beyond_those_A": 3.64, "Voronoi_volume_A3": 14.8}, "nearest_atom_to_that_site_now_A": 2.33, "C_to_that_A": 3.12, "host_atoms_well_off_their_sites": 1, "over_the_lowest_form_eV": {"r²SCAN": 1.57}}, {"form": "E", "C": {"height_A": 0.05, "neighbours_A": {"Si": [1.95, 2.08, 2.16], "Ni": [1.98, 2.18, 2.22]}, "next_atom_beyond_those_A": 3.22, "Voronoi_volume_A3": 11.7, "from_the_nearest_Si_site_A": 1.53, "Bader_charge_e": -1.78}, "emptiest_Si_site_before_it_was_emptied": {"height_A": 0.2, "neighbours_A": {"Ni": [2.25, 2.37, 2.49, 2.56, 2.9], "Si": [2.37, 2.52, 2.63, 2.65]}, "next_atom_beyond_those_A": 3.51, "Voronoi_volume_A3": 14.0}, "nearest_atom_to_that_site_now_A": 1.69, "C_to_that_A": 1.69, "host_atoms_well_off_their_sites": 2, "over_the_lowest_form_eV": {"r²SCAN": 1.94}}], "main_hops": [{"hop": 1, "between_forms": ["D", "B"], "atoms_that_move_A": [["Si", 1.55], ["C", 1.38], ["Ni", 1.2], ["Si", 0.93]], "C_at_the_top": {"height_A": 0.21, "neighbours_A": {"Si": [1.79, 1.81], "Ni": [1.92]}, "next_atom_beyond_those_A": 2.47, "Voronoi_volume_A3": 13.7, "Bader_charge_e": -2.0}, "top_over_its_two_ends_eV": {"r²SCAN": [0.71, 1.26]}, "top_over_the_lowest_form_eV": {"r²SCAN": 2.28}}, {"hop": 2, "between_forms": ["one that isn't listed", "one that isn't listed"], "atoms_that_move_A": [["C", 1.33], ["Ni", 1.07]], "C_at_the_top": {"height_A": 0.95, "neighbours_A": {"Si": [1.81, 1.81], "Ni": [1.87]}, "next_atom_beyond_those_A": 2.55, "Voronoi_volume_A3": 14.0, "Bader_charge_e": -1.95}, "top_over_the_lowest_form_eV": {"r²SCAN": 2.34}}, {"hop": 3, "between_forms": ["one that isn't listed", "one that isn't listed"], "atoms_that_move_A": [["C", 2.33]], "C_at_the_top": {"height_A": 0.75, "neighbours_A": {"Si": [1.79, 1.82], "Ni": [1.86]}, "next_atom_beyond_those_A": 2.73, "Voronoi_volume_A3": 13.9, "Bader_charge_e": -1.96}, "top_over_the_lowest_form_eV": {"r²SCAN": 2.36}}, {"hop": 4, "between_forms": ["C", "E"], "atoms_that_move_A": [["C", 1.88], ["Ni", 0.94], ["Ni", 0.91]], "C_at_the_top": {"height_A": 0.02, "neighbours_A": {"Si": [1.87], "Ni": [1.88, 2.02]}, "next_atom_beyond_those_A": 2.37, "Voronoi_volume_A3": 13.3, "Bader_charge_e": -1.22}, "top_over_its_two_ends_eV": {"r²SCAN": [1.03, 0.45]}, "top_over_the_lowest_form_eV": {"r²SCAN": 2.38}}], "lowest_route_along_[001]": {"hops_in_a_repeat": 11, "repeat_A": {"[001]": 5.39, "[1-30]": 0.0}, "highest_hop": 1, "migration_barrier_eV": {"r²SCAN": 2.28, "PBEsol": 2.16, "RPBE": 1.9}}, "lowest_route_along_[1-30]": {"hops_in_a_repeat": 34, "repeat_A": {"[001]": 5.39, "[1-30]": 8.52}, "highest_hop": 4, "migration_barrier_eV": {"r²SCAN": 2.38, "PBEsol": 2.33, "RPBE": 2.07}}}], "result": {"in the perfect crystal": {"migration_barrier_eV": {"r²SCAN": 1.43, "PBEsol": 1.44, "RPBE": 1.33}}, "along [001]": {"migration_barrier_eV": {"r²SCAN": 2.28, "PBEsol": 2.16, "RPBE": 1.9}}, "along [1-30]": {"migration_barrier_eV": {"r²SCAN": 2.38, "PBEsol": 2.33, "RPBE": 2.07}}, "segregation_energy_eV_negative_if_bound": {"r²SCAN": -1.38, "PBEsol": -1.31, "RPBE": -1.31}, "easiest_direction_less_the_perfect_crystal_eV": {"r²SCAN": 0.85, "PBEsol": 0.71, "RPBE": 0.57}, "with_the_segregation_energy_counted": {"about": "That difference plus the segregation energy is the change in the activation energy of the flux that this defect carries, while it's dilute and in equilibrium with the perfect crystal. A strongly bound one soon fills its sites, and then gains less. Another defect may carry more."}, "log10_rates": {"about": "The common logarithm of (kT/h) exp(−E/kT), per second, with that migration barrier as E. The prefactor is assumed, and entropies and correlation are left out, so it may be off by a few powers of ten. It's for a defect that is already there.", "at_100_C": {"easiest direction": {"r²SCAN": -17.9, "PBEsol": -16.3, "RPBE": -12.8, "spread": 5.1}, "perfect crystal": {"r²SCAN": -6.4, "PBEsol": -6.6, "RPBE": -5.1, "spread": 1.5}}, "at_400_C": {"easiest direction": {"r²SCAN": -3.9, "PBEsol": -3.0, "RPBE": -1.1, "spread": 2.8}, "perfect crystal": {"r²SCAN": 2.4, "PBEsol": 2.4, "RPBE": 3.2, "spread": 0.8}}}}, "structures": {"of": "C in place of Si, with one Si vacancy, at the boundary, relaxed in r²SCAN", "cell_A": [[5.3861, 8.5162, 0.0], [-5.3861, 8.5162, 0.0], [0.0, 0.0, 24.5604]], "boundary_at_z_A": 12.28, "symbols": "Ni Ni Ni Ni Ni Ni Ni Ni Ni Ni Si Si Si Si Si Si Si Si Si Si Si Si Si Si Si Si Ni Ni Ni Ni Ni Ni Ni Ni Ni Ni Ni Ni Ni Ni Ni Ni Ni Ni Ni Ni Ni Ni Ni Ni Ni Ni Ni Ni Ni Ni Ni Ni Ni Ni Ni Ni Ni Ni Ni Ni Ni Ni Ni Ni Ni Ni Si Si Si Si Si Si Si Si Si Si Si Si Si Si Si Si Si Si Si Si Si Si Si Si Si Si Si Si Si Si Si Si Si Si Si Si Si Si Si Si Si Si Si Si Si Si Si Si Si Si Si Si Si Si Si Si Si Si Si Si Si Si Si Si Si Si Si Si Si Si Si Si Si Si Si Si Si Si Si Si Si Si Si Si Si Si Si Si Si Si Si Si Si Si C", "lowest_form_A": [[2.83, 5.17, 0.98], [0.07, 2.16, 1.95], [5.24, 6.17, 22.59], [2.83, 0.36, 23.68], [1.24, 7.05, 24.38], [2.83, 13.69, 0.98], [0.07, 10.68, 1.95], [5.24, 14.68, 22.59], [2.83, 8.87, 23.68], [1.24, 15.56, 24.38], [1.49, 0.48, 1.1], [3.96, 0.62, 1.16], [1.39, 1.93, 22.72], [4.0, 2.03, 22.74], [3.91, 4.52, 23.6], [1.41, 4.79, 23.68], [4.14, 7.03, 24.36], [0.13, 2.95, 24.47], [1.49, 9.0, 1.1], [3.96, 9.14, 1.16], [1.39, 10.44, 22.72], [4.0, 10.54, 22.74], [3.91, 13.04, 23.6], [1.41, 13.3, 23.68], [4.14, 15.54, 24.36], [0.13, 11.46, 24.47], [2.79, 8.32, 3.04], [0.1, 5.73, 3.67], [2.79, 3.23, 4.51], [0.11, 0.65, 5.46], [2.79, 6.59, 6.3], [0.11, 4.06, 7.03], [2.84, 1.49, 7.95], [0.08, 7.43, 8.79], [2.82, 4.87, 9.62], [0.17, 2.4, 10.31], [2.71, 8.15, 11.36], [5.05, 1.06, 12.58], [2.58, 3.34, 13.26], [5.29, 6.26, 13.9], [2.57, 0.14, 15.28], [5.29, 2.81, 15.94], [2.63, 5.32, 16.75], [5.25, 7.84, 17.6], [2.62, 1.95, 18.52], [5.3, 4.49, 19.28], [2.58, 7.08, 20.2], [5.35, 1.12, 21.05], [2.61, 3.7, 21.83], [2.78, 16.84, 3.03], [0.1, 14.24, 3.68], [2.78, 11.75, 4.52], [0.11, 9.16, 5.45], [2.78, 15.11, 6.29], [0.09, 12.58, 7.04], [2.78, 10.02, 7.94], [0.05, 16.0, 8.8], [2.79, 13.36, 9.61], [0.14, 10.92, 10.45], [2.79, 16.89, 11.47], [4.09, 10.11, 12.06], [2.6, 11.97, 13.27], [5.32, 14.78, 14.26], [2.56, 8.73, 15.18], [5.31, 11.26, 15.94], [2.58, 13.81, 16.74], [5.29, 16.42, 17.68], [2.62, 10.46, 18.51], [5.3, 13.02, 19.24], [2.57, 15.6, 20.18], [5.34, 9.63, 21.02], [2.62, 12.22, 21.83], [1.44, 6.65, 2.04], [4.1, 6.66, 2.15], [4.1, 4.0, 2.65], [1.47, 4.0, 2.65], [1.42, 1.52, 3.71], [4.14, 1.52, 3.73], [1.42, 7.43, 4.61], [4.16, 7.46, 4.66], [1.46, 4.9, 5.35], [4.12, 4.9, 5.37], [4.14, 2.36, 6.24], [1.48, 2.35, 6.24], [4.13, 8.32, 7.16], [1.45, 8.3, 7.14], [4.17, 5.75, 8.01], [1.44, 5.73, 7.96], [1.49, 3.2, 8.72], [4.17, 3.2, 8.82], [1.5, 0.55, 9.67], [4.16, 0.66, 9.82], [4.28, 6.5, 10.62], [1.46, 6.54, 10.47], [1.54, 4.01, 11.33], [4.08, 3.92, 11.54], [1.21, 1.54, 12.07], [3.89, 8.07, 13.3], [1.28, 7.96, 13.3], [3.92, 1.84, 14.34], [1.3, 1.82, 14.4], [1.29, 4.48, 14.93], [3.92, 4.5, 14.84], [3.96, 6.97, 15.76], [1.25, 7.02, 15.95], [3.96, 1.09, 16.83], [1.24, 1.05, 16.89], [3.95, 3.65, 17.6], [1.28, 3.63, 17.57], [1.29, 6.2, 18.45], [3.92, 6.18, 18.47], [1.24, 0.23, 19.32], [3.97, 0.25, 19.38], [1.26, 2.84, 20.17], [3.98, 2.82, 20.19], [3.94, 5.36, 20.96], [1.24, 5.35, 20.98], [3.96, 7.94, 21.87], [1.31, 7.91, 22.08], [1.44, 15.17, 2.04], [4.09, 15.18, 2.15], [4.1, 12.52, 2.64], [1.47, 12.52, 2.66], [1.42, 10.04, 3.7], [4.14, 10.04, 3.74], [1.42, 15.95, 4.62], [4.16, 15.97, 4.64], [1.45, 13.43, 5.39], [4.12, 13.42, 5.36], [4.12, 10.87, 6.24], [1.45, 10.88, 6.24], [4.14, 16.81, 7.14], [1.46, 16.82, 7.17], [4.12, 14.24, 7.98], [1.42, 14.28, 8.04], [1.43, 11.75, 8.78], [4.14, 11.73, 8.75], [1.44, 9.13, 9.62], [4.14, 9.15, 9.77], [3.94, 15.16, 10.47], [1.35, 12.89, 11.41], [3.97, 12.36, 11.37], [1.74, 10.3, 11.89], [5.35, 14.12, 12.18], [3.88, 16.39, 13.45], [1.42, 16.43, 13.35], [3.94, 10.41, 14.29], [1.17, 10.39, 14.27], [1.26, 13.03, 14.84], [3.94, 12.99, 14.94], [3.97, 15.51, 15.96], [1.18, 15.45, 15.83], [3.94, 9.58, 16.8], [1.24, 9.6, 16.84], [3.94, 12.14, 17.57], [1.26, 12.14, 17.6], [1.26, 14.7, 18.45], [3.91, 14.71, 18.45], [1.26, 8.76, 19.36], [3.96, 8.74, 19.34], [1.27, 11.34, 20.18], [3.98, 11.34, 20.17], [3.94, 13.88, 20.95], [1.25, 13.87, 20.98], [3.96, 16.46, 21.86], [1.31, 16.42, 22.08], [5.21, 5.43, 11.91]], "top_of_the_easiest_route_A": [[2.83, 5.17, 0.98], [0.07, 2.16, 1.95], [5.24, 6.17, 22.59], [2.83, 0.36, 23.68], [1.24, 7.05, 24.38], [2.83, 13.69, 0.98], [0.07, 10.68, 1.95], [5.24, 14.68, 22.59], [2.83, 8.87, 23.68], [1.24, 15.56, 24.38], [1.49, 0.48, 1.1], [3.96, 0.62, 1.16], [1.39, 1.93, 22.72], [4.0, 2.03, 22.74], [3.91, 4.52, 23.6], [1.41, 4.79, 23.68], [4.14, 7.03, 24.36], [0.13, 2.95, 24.47], [1.49, 9.0, 1.1], [3.96, 9.14, 1.16], [1.39, 10.44, 22.72], [4.0, 10.54, 22.74], [3.91, 13.04, 23.6], [1.41, 13.3, 23.68], [4.14, 15.54, 24.36], [0.13, 11.46, 24.47], [2.79, 8.3, 3.02], [0.09, 5.7, 3.64], [2.77, 3.19, 4.52], [0.11, 0.61, 5.45], [2.74, 6.54, 6.27], [0.08, 4.01, 7.0], [2.85, 1.4, 7.93], [0.07, 7.38, 8.8], [2.81, 4.7, 9.52], [0.12, 2.27, 10.31], [2.72, 8.1, 11.46], [3.92, 1.46, 12.02], [2.68, 3.48, 13.42], [5.29, 6.47, 14.2], [2.62, 0.23, 15.28], [5.32, 2.85, 15.9], [2.62, 5.35, 16.77], [5.29, 7.92, 17.7], [2.64, 1.98, 18.53], [5.31, 4.52, 19.26], [2.58, 7.1, 20.2], [5.35, 1.14, 21.04], [2.61, 3.71, 21.83], [2.78, 16.82, 3.02], [0.08, 14.22, 3.67], [2.78, 11.7, 4.5], [0.11, 9.11, 5.42], [2.8, 15.05, 6.25], [0.11, 12.51, 6.98], [2.79, 9.93, 7.93], [0.09, 15.89, 8.72], [2.78, 13.32, 9.52], [0.25, 10.82, 10.4], [2.5, 16.6, 11.4], [4.02, 10.12, 12.08], [2.56, 11.98, 13.27], [5.34, 14.87, 14.18], [2.59, 8.78, 15.28], [5.31, 11.34, 15.92], [2.61, 13.86, 16.74], [5.3, 16.44, 17.68], [2.63, 10.5, 18.54], [5.31, 13.04, 19.25], [2.59, 15.61, 20.19], [5.35, 9.66, 21.04], [2.62, 12.22, 21.84], [1.44, 6.64, 2.03], [4.1, 6.65, 2.14], [4.09, 3.99, 2.65], [1.47, 3.99, 2.65], [1.41, 1.49, 3.7], [4.14, 1.49, 3.72], [1.41, 7.39, 4.59], [4.14, 7.42, 4.65], [1.43, 4.86, 5.34], [4.11, 4.87, 5.37], [4.13, 2.3, 6.2], [1.47, 2.3, 6.26], [4.11, 8.23, 7.14], [1.42, 8.25, 7.13], [4.13, 5.67, 7.97], [1.43, 5.66, 8.0], [1.44, 3.1, 8.73], [4.21, 3.11, 8.72], [1.41, 0.53, 9.59], [4.1, 0.57, 9.82], [4.28, 6.41, 11.9], [1.58, 6.39, 10.51], [3.94, 3.56, 11.26], [1.53, 1.68, 11.97], [3.95, 8.23, 13.46], [1.39, 7.99, 13.41], [3.99, 1.84, 14.28], [1.33, 1.91, 14.36], [1.28, 4.55, 14.95], [4.0, 4.59, 14.92], [3.96, 7.07, 15.95], [1.25, 7.04, 15.95], [3.99, 1.14, 16.83], [1.25, 1.11, 16.88], [3.96, 3.67, 17.58], [1.29, 3.67, 17.58], [1.28, 6.23, 18.47], [3.94, 6.22, 18.48], [1.27, 0.27, 19.37], [3.97, 0.27, 19.37], [1.27, 2.85, 20.18], [3.99, 2.84, 20.18], [3.95, 5.37, 20.96], [1.25, 5.37, 20.98], [3.97, 7.95, 21.87], [1.31, 7.91, 22.08], [1.43, 15.16, 2.04], [4.09, 15.17, 2.14], [4.1, 12.5, 2.63], [1.47, 12.51, 2.65], [1.42, 10.0, 3.69], [4.15, 10.0, 3.73], [1.42, 15.92, 4.6], [4.16, 15.93, 4.62], [1.46, 13.37, 5.33], [4.13, 13.37, 5.32], [4.11, 10.82, 6.22], [1.47, 10.81, 6.22], [4.15, 16.75, 7.12], [1.46, 16.75, 7.11], [4.14, 14.2, 7.94], [1.41, 14.2, 7.93], [1.46, 11.66, 8.71], [4.15, 11.64, 8.74], [1.48, 8.99, 9.66], [4.1, 9.04, 9.78], [3.94, 15.1, 10.43], [1.09, 14.96, 10.64], [1.45, 12.63, 11.32], [4.01, 12.31, 11.35], [1.63, 10.1, 12.01], [5.36, 14.1, 12.06], [3.9, 16.53, 13.34], [1.4, 16.51, 13.39], [3.94, 10.5, 14.31], [1.27, 10.41, 14.35], [1.26, 13.14, 14.84], [3.93, 13.09, 14.9], [3.99, 15.56, 15.92], [1.25, 15.57, 15.96], [3.98, 9.65, 16.85], [1.24, 9.65, 16.89], [3.95, 12.19, 17.58], [1.28, 12.19, 17.58], [1.28, 14.74, 18.46], [3.93, 14.74, 18.46], [1.27, 8.78, 19.37], [3.96, 8.79, 19.39], [1.27, 11.37, 20.19], [3.99, 11.36, 20.19], [3.94, 13.89, 20.96], [1.25, 13.88, 20.99], [3.97, 16.47, 21.87], [1.31, 16.43, 22.08], [3.65, 4.85, 12.49]]}, "notes_on_the_results": {"doubts": ["For C in place of Si, with one Si vacancy, at the boundary: its route along [1-30] passes a form with an atom on another element's site, and such routes weren't sought systematically.", "For C in place of Si, with one Si vacancy, in the perfect crystal: its lowest form has an atom on another element's site, and might come apart. Such forms weren't sought systematically, so other cells may have one that was missed. In r²SCAN, at the relaxations' settings, it lies 0.67 eV under the lowest relaxed form with none, from which its barriers would be that much lower. Its routes don't pass that form, so its barriers assume equilibrium between the forms, and leaving it may take more."]}, "run_times": ["search for forms and paths on the learned potential PET-MAD (167 atoms): 15,605 s on 16 vCPUs (AMD EPYC).", "r²SCAN relaxations of forms, paths and saddles in the DFT code, 27 runs (167 atoms): 20 to 250 s each on one H100.", "force constants on the learned potential PET-MAD, from which DFT's optimiser starts, 20 runs (167 atoms): 53 to 495 s each on 8 vCPUs (AMD EPYC, Intel Xeon).", "search for forms and paths on the learned potential PET-MAD, 28 runs (95 to 167 atoms): 9 to 2,642 s each on 8 vCPUs (AMD EPYC, Intel Xeon).", "r²SCAN single point, with a search for lower electronic states, in the DFT code, 9 runs (167 atoms): 33 to 44 s each on one H100.", "PBEsol stresses of the perfect crystal, for its lattice, in the DFT code (3 atoms): 6 s on 16 vCPUs (AMD EPYC).", "PBEsol single point, with a search for lower electronic states, in the DFT code, 5 runs (167 to 168 atoms): 21 to 27 s each on one H100.", "RPBE stresses of the perfect crystal, for its lattice, in the DFT code (3 atoms): 6 s on 16 vCPUs (AMD EPYC).", "RPBE single point, with a search for lower electronic states, in the DFT code, 5 runs (167 to 168 atoms): 24 to 29 s each on one H100.", "r²SCAN single point, with a search for lower electronic states, in the DFT code (168 atoms): 42 s on one H200.", "r²SCAN relaxations of forms, paths and saddles in the DFT code, 33 runs (95 atoms): 140 to 1,692 s each on 8 vCPUs (AMD EPYC, AMD EPYC 9755, Intel Xeon).", "r²SCAN single point, with a search for lower electronic states, in the DFT code, 6 runs (95 to 96 atoms): 488 to 1,487 s each on 8 vCPUs (AMD EPYC, AMD EPYC 9755).", "PBEsol single point, with a search for lower electronic states, in the DFT code, 4 runs (95 to 96 atoms): 179 to 258 s each on 8 vCPUs (AMD EPYC, AMD EPYC 9755).", "RPBE single point, with a search for lower electronic states, in the DFT code, 4 runs (95 to 96 atoms): 212 to 313 s each on 8 vCPUs (AMD EPYC, AMD EPYC 9755)."]}